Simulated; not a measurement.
{"formula": "PrCrGe3", "space_group": "P6_3/mmc", "property": "shifts of the vibrations at Γ with pressure", "method": {"name": "harmonic modes at Γ, from force constants by displacements in r²SCAN, in cells with 2% less and more volume, with the shape and atoms relaxed, in the same magnetic order", "program": "Our DFT code, with our own scripts for the modes and their slopes", "known_error": "In our only test on a metal, Sb, the slope was nearly twice the measured one, while in 14 insulators without moments, half of 62 measured slopes, all under 10 cm⁻¹ per GPa, were met within 0.4."}, "notes": ["A Grüneisen parameter is −d ln ν/d ln V, and a slope is that times the frequency over the bulk modulus, both at zero pressure and 0 K.", "In our tests, two codes' Grüneisen parameters differed by up to 0.15 for lines above 170 cm⁻¹, and mostly by up to 0.4 for those from 90 to 150, and none under 90 was compared. For a line near 90 cm⁻¹ that pressure softens fast, they were −5.9 and −4.4.", "In our tests on 20 non-magnetic metals in r²SCAN, 1.5 times the k-points along each axis changed the highest line's Grüneisen parameter by 3% or less in 18, and by 10 and 14% in the other two.", "The magnetic order lowers the symmetry, and so splits some lines. Their means are given.", "The k-points can move a metal's low modes far: in our tests a denser mesh raised one by half in one metal, and made a large imaginary one real in another.", "Our tests of these vibrations against measurement had no crystal with a partly filled 4f shell in the core.", "The remaining notes are on the crystal's structure and ground state.", "Pr is calculated as trivalent, with its 4f electrons held in the core, so their moment and levels are left out. Its PAW file is pslibrary's, regenerated with an added f projector that was set by agreement with VASP.", "r²SCAN puts the magnetic metals Cr, Fe and Co too low in energy beside many of their compounds, so one that has been made can seem unstable, most of all where that element is among its competing phases.", "r²SCAN can give a metal moments that are too large, or that the real one lacks, and can choose the wrong order."], "caution": "Some of these results are doubtful; see the notes after them.", "values": {"highest_mode_slope_cm-1_per_GPa": 7.1, "highest_mode_gruneisen_parameter": 2.02, "least_gruneisen_parameter_of_modes_from_50_cm-1": 1.0, "modes": [{"frequency_cm-1": 59, "symmetry": "E2g", "allowed_in": "Raman", "gruneisen_parameter": 1.5, "slope_cm-1_per_GPa": 1.1, "kinetic_energy_and_motion": "Pr 72%, Ge 28%"}, {"frequency_cm-1": 60, "symmetry": "B1g", "allowed_in": "neither Raman nor infrared", "gruneisen_parameter": 2.4, "slope_cm-1_per_GPa": 1.8, "kinetic_energy_and_motion": "Pr 77%, Ge 23%"}, {"frequency_cm-1": 110, "symmetry": "E1u", "allowed_in": "infrared", "gruneisen_parameter": 1.6, "slope_cm-1_per_GPa": 2.2, "kinetic_energy_and_motion": "Pr 51%, Ge 31%, Cr 19%"}, {"frequency_cm-1": 116, "symmetry": "A2u", "allowed_in": "infrared", "gruneisen_parameter": 2.6, "slope_cm-1_per_GPa": 3.8, "kinetic_energy_and_motion": "Pr 65%, Ge 22%"}, {"frequency_cm-1": 119, "symmetry": "E2u", "allowed_in": "neither Raman nor infrared", "gruneisen_parameter": 1.5, "slope_cm-1_per_GPa": 2.3, "kinetic_energy_and_motion": "Ge 75%, Cr 25%"}, {"frequency_cm-1": 127, "symmetry": "E1g", "allowed_in": "Raman", "gruneisen_parameter": 1.9, "slope_cm-1_per_GPa": 3.1, "kinetic_energy_and_motion": "Ge 100%"}, {"frequency_cm-1": 140, "symmetry": "A2g", "allowed_in": "neither Raman nor infrared", "gruneisen_parameter": 1.0, "slope_cm-1_per_GPa": 1.8, "kinetic_energy_and_motion": "Ge 100%"}, {"frequency_cm-1": 149, "symmetry": "B1u", "allowed_in": "neither Raman nor infrared", "gruneisen_parameter": 1.2, "slope_cm-1_per_GPa": 2.2, "kinetic_energy_and_motion": "Ge 100%"}, {"frequency_cm-1": 156, "symmetry": "E2g", "allowed_in": "Raman", "gruneisen_parameter": 1.8, "slope_cm-1_per_GPa": 3.5, "kinetic_energy_and_motion": "Ge 86%"}, {"frequency_cm-1": 158, "symmetry": "B1g", "allowed_in": "neither Raman nor infrared", "gruneisen_parameter": 2.3, "slope_cm-1_per_GPa": 4.5, "kinetic_energy_and_motion": "Ge 77%, Pr 23%"}, {"frequency_cm-1": 203, "symmetry": "E1u", "allowed_in": "infrared", "gruneisen_parameter": 1.23, "slope_cm-1_per_GPa": 3.1, "kinetic_energy_and_motion": "Ge 77%, Pr 15%"}, {"frequency_cm-1": 205, "symmetry": "E2u", "allowed_in": "neither Raman nor infrared", "gruneisen_parameter": 2.34, "slope_cm-1_per_GPa": 6.0, "kinetic_energy_and_motion": "Cr 75%, Ge 25%; stretches Cr–Ge"}, {"frequency_cm-1": 206, "symmetry": "B2u", "allowed_in": "neither Raman nor infrared", "gruneisen_parameter": 1.51, "slope_cm-1_per_GPa": 3.9, "kinetic_energy_and_motion": "Ge 52%, Cr 48%; stretches Ge–Ge"}, {"frequency_cm-1": 209, "symmetry": "A2u", "allowed_in": "infrared", "gruneisen_parameter": 1.89, "slope_cm-1_per_GPa": 5.0, "kinetic_energy_and_motion": "Cr 74%, Ge 25%; stretches Cr–Ge"}, {"frequency_cm-1": 214, "symmetry": "E2g", "allowed_in": "Raman", "gruneisen_parameter": 1.42, "slope_cm-1_per_GPa": 3.8, "kinetic_energy_and_motion": "Ge 86%; stretches Ge–Ge"}, {"frequency_cm-1": 234, "symmetry": "E1u", "allowed_in": "infrared", "gruneisen_parameter": 1.97, "slope_cm-1_per_GPa": 5.8, "kinetic_energy_and_motion": "Cr 61%, Ge 39%; stretches Cr–Ge"}, {"frequency_cm-1": 249, "symmetry": "A1g", "allowed_in": "Raman", "gruneisen_parameter": 1.56, "slope_cm-1_per_GPa": 4.9, "kinetic_energy_and_motion": "Ge 100%; stretches Ge–Ge"}, {"frequency_cm-1": 282, "symmetry": "B2u", "allowed_in": "neither Raman nor infrared", "gruneisen_parameter": 2.02, "slope_cm-1_per_GPa": 7.1, "kinetic_energy_and_motion": "Cr 52%, Ge 48%; stretches Cr–Ge"}], "bulk_modulus_GPa": 80, "percent_change_of_axes_for_1_percent_of_volume": {"a": 0.26, "c": 0.48}}, "structure": {"cell": {"a": 6.173, "c": 5.908}, "sites": [["Pr", "2c", "1/3", "2/3", 0.25], ["Cr", "2a", 0, 0, 0], ["Ge", "6h", 0.8045, 0.609, 0.25]], "relaxed_in": "r²SCAN", "starting_structure": "a measured one from the Crystallography Open Database"}, "ground_state": {"method": "r²SCAN", "program": "our DFT code", "energy_above_hull_meV_per_atom": 46, "magnetic_order_without_4f_moments": "antiferromagnetic"}, "notes_on_the_results": {"notes": ["If it's really a metal, free electrons largely hide the infrared lines.", "A separate calculation of its harmonic spectrum, by frozen waves, found no imaginary mode at its own wavevectors."]}, "run_times": {"this_property": ["Our DFT code, r²SCAN relaxation in a fixed cell, 5 runs (20 atoms, 320 k-points, spin-polarised): from 72 s (2 steps) to 1.9 min (3 steps) on 16 vCPUs (AMD EPYC), summing to 7.0 min.", "Our DFT code, r²SCAN finite-difference Γ-point phonons with their ground state, 3 runs (20 atoms, 320 k-points, spin-polarised): 59 to 76 min each on 16 vCPUs (Intel Xeon), summing to 3.3 h.", "Together these used 54 vCPU-hours."]}}